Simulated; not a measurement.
{"formula": "C12H28Cs2MgN12O22", "space_group": "P-1", "property": "orbital make-up of the electronic states", "method": {"name": "r²SCAN+rVV10, with Löwdin's projections of the states", "program": "our DFT code", "known_error": "In our tests on 61 crystals, our DFT code and VASP agreed within 0.05 eV on a centre and 1 point on a share nine times in ten, but another choice of orbitals often changes a share by 10 to 60% of itself, and typically moves a centre by 0.1 eV, or by 0.3 for an early metal's d and 0.7 for a metal's p."}, "notes": ["Our DFT code projects the states on free atoms' orbitals, made orthogonal by Löwdin's method, and our own script averages over energy, so counts and shares are approximate.", "A shell's centre is the mean energy of the middle 80% of its filled states, over all its element's atoms, and its marks are the means around their 10% and 90% points. Its count includes its share of the bonds, so a formally empty shell has one too.", "Energies are from the valence-band top, and states are counted down to −12 eV, or −17 for Cs 5p. A shell may have gaps between its marks, so its centre is a mean and needn't be a level. Weight in a distant band can pull a mark far out, and the centre too.", "The shares of the highest filled and the lowest empty state are means over any states that are degenerate with them. Those within 0.3 eV can differ, since a flatter band nearby can outweigh that state.", "The rest of the states lies in shells that aren't named, such as most elements' outer s, or in no orbital, as between the atoms. Most metals' empty p shells aren't projected on, so their neighbours' counts and shares take in part of that weight.", "The empty d shell of Cs isn't projected on, so the other atoms' shares take in part of that weight.", "These states are calculated without spin–orbit coupling, which would split Cs 5p.", "The remaining notes are on the crystal's structure and ground state.", "The gap in r²SCAN+rVV10 is typically 20 to 30% too narrow, by our tests."], "caution": "Some of these results are doubtful; see the notes after them.", "structure": {"cell": {"a": 6.524, "b": 11.537, "c": 11.722, "alpha": 113.57, "beta": 102.69, "gamma": 103.17}, "sites": [["Cs", "2i", 0.1657, 0.9484, 0.3321], ["Mg", "1a", 0, 0, 0], ["C", "2i", 0.236, 0.4773, 0.8578], ["C", "2i", 0.2393, 0.4775, 0.4511], ["C", "2i", 0.2448, 0.4776, 0.2545], ["C", "2i", 0.3319, 0.6909, 0.4474], ["C", "2i", 0.338, 0.6878, 0.8488], ["C", "2i", 0.3533, 0.6941, 0.052], ["O", "2i", 0.0155, 0.1291, 0.1882], ["O", "2i", 0.141, 0.1603, 0.971], ["O", "2i", 0.1593, 0.1933, 0.5518], ["O", "2i", 0.1813, 0.3538, 0.8069], ["O", "2i", 0.2176, 0.4199, 0.1332], ["O", "2i", 0.2109, 0.4204, 0.5198], ["O", "2i", 0.2728, 0.9846, 0.714], ["O", "2i", 0.3139, 0.0023, 0.0831], ["O", "2i", 0.3646, 0.7438, 0.7792], ["O", "2i", 0.3928, 0.7565, 0.1738], ["O", "2i", 0.3754, 0.8139, 0.5002], ["N", "2i", 0.2112, 0.4089, 0.3217], ["N", "2i", 0.2601, 0.548, 0.7888], ["N", "2i", 0.2771, 0.555, 0.9895], ["N", "2i", 0.301, 0.6167, 0.5118], ["N", "2i", 0.3084, 0.6167, 0.3177], ["N", "2i", 0.3867, 0.7595, 0.9809], ["H", "2i", 0.0846, 0.2291, 0.237], ["H", "2i", 0.1058, 0.8976, 0.7811], ["H", "2i", 0.1603, 0.2542, 0.5136], ["H", "2i", 0.1566, 0.2527, 0.033], ["H", "2i", 0.1902, 0.2528, 0.6451], ["H", "2i", 0.2375, 0.497, 0.689], ["H", "2i", 0.2921, 0.1678, 0.9688], ["H", "2i", 0.2559, 0.5053, 0.0451], ["H", "2i", 0.2982, 0.921, 0.6386], ["H", "2i", 0.3206, 0.6661, 0.6111], ["H", "2i", 0.3396, 0.6683, 0.2652], ["H", "2i", 0.3618, 0.9241, 0.048], ["H", "2i", 0.3962, 0.0704, 0.7525], ["H", "2i", 0.4471, 0.0847, 0.1348]], "relaxed_in": "r²SCAN+rVV10", "starting_structure": "a measured one from the Crystallography Open Database"}, "values": {"filled_shells": {"Cs 5p": {"electrons_per_atom": 6.0, "centre_eV": -5.21, "lower_mark_eV": -6.0, "upper_mark_eV": -4.0}, "C 2p": {"electrons_per_atom": 1.8, "centre_eV": -6.3, "lower_mark_eV": -10.3, "upper_mark_eV": -3.8}, "O 2p": {"electrons_per_atom": 4.9, "centre_eV": -2.86, "lower_mark_eV": -6.8, "upper_mark_eV": -0.4}, "N 2p": {"electrons_per_atom": 3.9, "centre_eV": -4.78, "lower_mark_eV": -10.5, "upper_mark_eV": -0.5}, "H 1s": {"electrons_per_atom": 0.4, "centre_eV": -6.74, "lower_mark_eV": -9.1, "upper_mark_eV": -3.9}}, "shares_within_0.3_eV_of_the_valence_band_top_percent": {"O 2p": 73, "N 2p": 25, "C 2p": 1, "the rest": 2}, "shares_within_0.3_eV_of_the_conduction_band_bottom_percent": {"C 2p": 55, "O 2p": 23, "N 2p": 13, "H 1s": 1, "the rest": 8}, "shares_of_the_highest_filled_state_percent": {"O 2p": 49, "N 2p": 48, "C 2p": 1, "the rest": 1}, "shares_of_the_lowest_empty_state_percent": {"C 2p": 55, "O 2p": 23, "N 2p": 13, "the rest": 9}}, "ground_state": {"method": "r²SCAN+rVV10", "program": "our DFT code", "energy_above_hull_meV_per_atom": 19, "magnetic_order": "none"}, "notes_on_the_results": {"notes": ["What a shell has below the lowest energy that is counted, as in the 2s bands of N, O and F, is left out, so its count can be short. That limit may run through a band here, so the marks and centres of C 2p and N 2p may depend on it.", "The highest energy at which Cs 5p holds most of the states is −5.30 eV, with no empty range between that and the next filled states."]}, "run_times": {"this_property": ["Our DFT code, r²SCAN+rVV10 single point with density of states (77 atoms, 36 k-points, 324-point k-mesh for the density of states): 5.6 min on 16 vCPUs (AMD EPYC)."]}}